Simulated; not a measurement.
{"formula": "Sc2MgZnGa2", "space_group": "P-6m2", "property": "orbital make-up of the electronic states", "method": {"name": "r²SCAN, with Löwdin's projections of the states", "program": "our DFT code", "known_error": "In our tests on 61 crystals, our DFT code and VASP agreed within 0.05 eV on a centre and 1 point on a share nine times in ten, but another choice of orbitals often changes a share by 10 to 60% of itself, and typically moves a centre by 0.1 eV, or by 0.3 for an early metal's d and 0.7 for a metal's p."}, "notes": ["Our DFT code projects the states on free atoms' orbitals, made orthogonal by Löwdin's method, and our own script averages over energy, so counts and shares are approximate.", "A shell's centre is the mean energy of the middle 80% of its filled states, over all its element's atoms, and its marks are the means around their 10% and 90% points. Its count includes its share of the bonds, so a formally empty shell has one too.", "In our tests against measurement (in arXiv:1505.05245 and arXiv:2007.11150), r²SCAN put the d states of Zn and Cd 1.6 to 3.2 eV too high.", "Energies are from the Fermi level, and states are counted down to −17 eV. A shell may have gaps between its marks, so its centre is a mean and needn't be a level. Weight in a distant band can pull a mark far out, and the centre too.", "Densities of states are of both spins, and are converged to about 5%, except beside narrow peaks and in dips. Those at the Fermi level are averaged over about 0.1 eV, so beside a steep edge they take in its tail.", "The rest of the states lies in shells that aren't named, such as most elements' outer s, or in no orbital, as between the atoms. Most metals' empty p shells aren't projected on, so their neighbours' counts and shares take in part of that weight.", "The d shell of Sc is wide enough to take in part of the neighbours' states, so its weight in the filled states and at the Fermi level can be too high."], "structure": {"cell": {"a": 4.417, "c": 6.536}, "sites": [["Sc", "2g", 0, 0, 0.2544], ["Mg", "1c", "1/3", "2/3", 0], ["Zn", "1f", "2/3", "1/3", 0.5], ["Ga", "1d", "1/3", "2/3", 0.5], ["Ga", "1e", "2/3", "1/3", 0]], "relaxed_in": "r²SCAN", "starting_structure": "a calculated one from the Open Quantum Materials Database"}, "values": {"filled_shells": {"Sc 3d": {"electrons_per_atom": 2.0, "centre_eV": -1.47, "lower_mark_eV": -5.2, "upper_mark_eV": -0.1}, "Zn 3d": {"electrons_per_atom": 9.9, "centre_eV": -7.44, "lower_mark_eV": -7.7, "upper_mark_eV": -7.2}, "Ga 4s": {"electrons_per_atom": 1.4, "centre_eV": -6.53, "lower_mark_eV": -8.3, "upper_mark_eV": -3.1}, "Ga 4p": {"electrons_per_atom": 3.2, "centre_eV": -2.15, "lower_mark_eV": -5.2, "upper_mark_eV": -0.5}}, "states_at_the_fermi_level_per_eV_per_atom": 0.63, "mean_states_per_eV_per_atom_in_ranges_from_the_fermi_level": {"−1.5 to 0 eV": 0.6, "−0.3 to 0 eV": 0.74, "0 to 0.3 eV": 0.35, "0 to 1.5 eV": 0.39}, "shares_at_the_fermi_level_percent": {"Sc 3d": 67, "Ga 4p": 23, "Zn 3d": 1, "the rest": 8}, "states_at_the_fermi_level_per_eV_per_atom_of_its_element": {"Sc 3d": 1.27, "Zn 3d": 0.025, "Ga 4s": 0.008, "Ga 4p": 0.44}}, "ground_state": {"method": "r²SCAN", "program": "our DFT code", "energy_above_hull_meV_per_atom": 79, "magnetic_order": "none"}, "notes_on_the_results": {"notes": ["Within 1.5 eV of the Fermi level the density of states, per eV and atom and averaged over about 0.1 eV, is highest (0.75) at −0.10 eV. It stays above half of that from −2.12 to +0.13 eV, which reaches beyond those 1.5 eV. Within 1.5 eV of the Fermi level it is lowest (0.30) at +0.20 eV."]}, "run_times": {"this_property": ["Our DFT code, r²SCAN single point with density of states (6 atoms, 486 k-points, 2,890-point k-mesh for the density of states): 43 s on 4 vCPUs (AMD EPYC)."]}}